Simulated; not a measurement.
{"formula": "SrPdUO6", "space_group": "P-31c", "property": "relaxed structure and formation energy", "method": {"name": "r²SCAN", "program": "dft", "known_error": "On compounds of Pa to Cm in our tests, with or without rVV10, it missed over 50 measured formation enthalpies by 0.07 to 0.08 eV per atom and 147 volumes by 2.2% on average. Its competing phases and elements may have used any of our builds. Put on one zero, their energies agreed within 0.13 meV per atom in nine of ten, but about one magnetic run in fifty ended in another state."}, "notes": ["A learned potential took the relaxation's first steps, and DFT finished it. No distortion of lower symmetry was looked for, except any that an order of spins or orbitals brings, so the crystal may be unstable against one.", "The values with spin–orbit coupling rest on a further run, with no atom moved. All the others leave it out. With Pa to Cm we haven't tested the coupling's effect on the formation energy against measurement, and it can differ much between functionals and between programs.", "The hull is built from a list of measured and predicted phases of these elements, in the same method. Most of those were relaxed by a learned potential and then loosely by DFT, which in a few left the potential's cell as it was.", "In our tests the cohesive energies of 22 transition metals missed by 0.4 eV per atom on average, and a compound carries its elements' errors in proportion.", "In our tests the cohesive energies of Th to Cm missed by up to 1 eV per atom.", "Our list of phases has no other structure of this formula, so none was compared.", "Uranium has no stable isotope, so this crystal is radioactive.", "Where empty 5f levels set the gap, that in r²SCAN can be far narrower than a hybrid functional's, and we haven't tested it against measurement.", "With spin–orbit coupling a gap in r²SCAN is usually too narrow, so it needn't be nearer the real one than the gap without."], "values": {"formation_energy_eV_per_atom": -2.39, "energy_above_hull_meV_per_atom": 60, "cohesive_energy_eV_per_atom": 5.55, "band_gap_eV": 1.73, "gap_is_direct": true, "least_direct_gap_eV": 1.73, "density_g_per_cm3": 6.46, "volume_Å3_per_atom": 15.09, "magnetic_order": "none", "formation_energy_with_spin_orbit_eV_per_atom": -2.423, "band_gap_with_spin_orbit_eV": 1.43, "least_direct_gap_with_spin_orbit_eV": 1.43, "dimensions_of_bonding": 3, "is_polar": false, "nearest_neighbours_Å": {"Pd–O": 2.01, "U–O": 2.09, "Sr–O": 2.52}, "neighbours": {"Sr": "6 O at 2.52 Å [SrO₆ octahedron, angles 84 to 96°]", "Pd": "6 O at 2.01 Å [PdO₆ octahedron, angles 83 to 93°]", "U": "6 O at 2.09 Å [UO₆ octahedron, angles 80 to 94°]", "O": "1 Pd at 2.01 Å, 1 U at 2.09 Å and 1 Sr at 2.52 Å"}, "shortest_distances_of_other_pairs_Å": {"Pd–U": 3.1}, "lowest_mixture_of_other_formulas": [{"formula": "SrUO4", "space_group": "R-3m", "share_of_atoms": 0.667, "formation_energy_eV_per_atom": -3.451, "structure_is_from": "the Materials Project"}, {"formula": "PdO2", "space_group": "Pnnm", "share_of_atoms": 0.333, "formation_energy_eV_per_atom": -0.449, "structure_is_by_analogy": true}], "energy_above_that_mixture_meV_per_atom": 60}, "structure": {"cell": {"a": 5.368, "c": 10.881}, "sites": [["Sr", "2b", 0, 0, 0], ["Pd", "2c", "1/3", "2/3", 0.25], ["U", "2d", "2/3", "1/3", 0.25], ["O", "12i", 0.0105, 0.3682, 0.1472]], "relaxed_in": "r²SCAN", "before_relaxation": {"source": "a calculated one from the Alexandria database", "space_group": "P-31c", "cell": {"a": 5.416, "c": 11.014}, "sites": [["Sr", "2b", 0, 0, 0], ["Pd", "2c", "1/3", "2/3", 0.25], ["U", "2d", "2/3", "1/3", 0.25], ["O", "12i", 0.007, 0.3668, 0.1467]]}}, "notes_on_the_results": {"notes": ["Through its 6 O, Sr shares corners with 6 Pd and 6 U. Through its 6 O, Pd shares edges with 3 U, and corners with 6 Sr. Through its 6 O, U shares edges with 3 Pd, and corners with 6 Sr.", "The formation energy is relative to fcc Sr (ferromagnetic in r²SCAN, unlike the real metal; the moments lower that metal by about 8 meV per Sr atom), fcc Pd (ferromagnetic in r²SCAN, unlike the real metal; the moments lower that metal by about 10 meV per Pd atom), α-U and O₂ molecules.", "No moments survive from a start with parallel spins.", "The band gap is direct, at Γ."]}, "run_times": {"relaxation_and_ground_state": ["The learned potential PET-OMat, first guess at the structure, which DFT may not use (18 atoms): 7 s on 4 vCPUs (Intel Xeon).", "r²SCAN single point, 3 runs (18 atoms): from 12 s (32 k-points) to 29 s (196 k-points) on 4 vCPUs (Intel Xeon), summing to 65 s.", "r²SCAN relaxation (18 atoms, 48 k-points, 5 steps): 60 s on 4 vCPUs (Intel Xeon).", "r²SCAN single point with band energies, 2 runs (18 atoms, 48 k-points): 15 s (bands at 9 k-points) and 28 s (bands at 35 k-points) on 4 vCPUs (Intel Xeon).", "r²SCAN+SOC single point with band energies, 2 runs (18 atoms, 32 k-points): 8 s (with a search for the band edges over many further k-points) and 12 s (bands at 6 k-points) on 16 vCPUs.", "Together these used 17 vCPU-minutes."]}}